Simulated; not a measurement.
{"formula": "Li4MnHfO6", "space_group": "C2", "property": "orbital make-up of the electronic states", "method": {"name": "r²SCAN+U (U = 1.7 eV on Mn), with Löwdin's projections of the states", "program": "our DFT code", "known_error": "In our tests on eleven compounds of Cr to Ni, VASP's U, which acts on other orbitals than our DFT code's, gave the d states 1 to 9 points more of the valence edge, in one made the lowest empty state another band's, and moved the d states' centre up by up to 0.4 eV and the anion's p down by up to 0.6 in the five where those were compared, while another choice of orbitals often changes a share by 10 to 60% of itself."}, "notes": ["Our DFT code projects the states on free atoms' orbitals, made orthogonal by Löwdin's method, and our own script averages over energy, so counts and shares are approximate.", "A shell's centre is the mean energy of the middle 80% of its filled states, over all its element's atoms, and its marks are the means around their 10% and 90% points. Its count includes its share of the bonds, so a formally empty shell has one too.", "What a shell has below the lowest energy that is counted, as in the 2s bands of N, O and F, is left out, so its count can be short.", "Energies are from the valence-band top, and states are counted down to −12 eV. A shell may have gaps between its marks, so its centre is a mean and needn't be a level. Weight in a distant band can pull a mark far out, and the centre too.", "The U lowers the filled states of the shell that it acts on and raises the empty ones, so these figures depend on its size.", "The shares of the highest filled and the lowest empty state are means over any states that are degenerate with them. Those within 0.3 eV can differ, since a flatter band nearby can outweigh that state.", "The rest of the states lies in shells that aren't named, such as most elements' outer s, or in no orbital, as between the atoms. Most metals' empty p shells aren't projected on, so their neighbours' counts and shares take in part of that weight.", "These states are calculated without spin–orbit coupling, which would split Hf 5d.", "The remaining notes are on the crystal's structure and ground state.", "In our tests on oxides, the gap in r²SCAN with a U missed measured ones by 0.5 eV on average, and was about as often too wide as too narrow.", "r²SCAN+U can choose the wrong magnetic order, or give one to a crystal that really has none."], "caution": "The crystal's structure or ground state is in some doubt; see the notes after the results.", "values": {"filled_shells": {"Mn 3d": {"electrons_per_atom": 4.8, "centre_eV": -3.4, "lower_mark_eV": -5.0, "upper_mark_eV": -0.8}, "Hf 5d": {"electrons_per_atom": 1.8, "centre_eV": -3.03, "lower_mark_eV": -4.4, "upper_mark_eV": -1.3}, "O 2p": {"electrons_per_atom": 5.1, "centre_eV": -1.96, "lower_mark_eV": -4.0, "upper_mark_eV": -0.4}}, "shares_within_0.3_eV_of_the_valence_band_top_percent": {"O 2p": 90, "Mn 3d": 7, "the rest": 2}, "shares_within_0.3_eV_of_the_conduction_band_bottom_percent": {"Mn 3d": 50, "O 2p": 40, "Hf 5d": 3, "the rest": 8}, "shares_of_the_highest_filled_state_percent": {"O 2p": 89, "Mn 3d": 9, "the rest": 1}, "shares_of_the_lowest_empty_state_percent": {"Mn 3d": 52, "O 2p": 37, "Hf 5d": 1, "the rest": 10}, "other_spins_edge_below_the_valence_band_top_eV": 0.08, "other_spins_edge_above_the_conduction_band_bottom_eV": 0.85, "top_and_bottom_have_opposite_spins": false}, "structure": {"cell": {"a": 5.123, "b": 8.957, "c": 5.085, "beta": 108.61}, "sites": [["Li", "2a", 0, 0, 0], ["Li", "2a", 0, 0.2999, 0], ["Li", "2a", 0, 0.6795, 0], ["Li", "2b", 0, 0.8291, 0.5], ["Mn", "2b", 0, 0.162, 0.5], ["Hf", "2b", 0, 0.4946, 0.5], ["O", "4c", 0.2198, 0.3191, 0.7324], ["O", "4c", 0.2353, 0.1574, 0.2727], ["O", "4c", 0.2324, 0.0141, 0.7292]], "relaxed_in": "r²SCAN+U (U = 1.7 eV on Mn)", "starting_structure": "a calculated one from the Open Quantum Materials Database"}, "ground_state": {"method": "r²SCAN+U", "program": "our DFT code", "energy_above_hull_meV_per_atom": 31, "magnetic_order": "ferromagnetic", "kind_of_order_is_decided_in_this_method": false}, "notes_on_the_results": {"notes": ["The remaining notes are on the crystal's structure and ground state.", "The magnetic order is undecided, since the lowest states are too close to rank with confidence.", "The gap depends on the order: in r²SCAN+U and on the same k-points, another state, with opposed spins and no net moment, has a gap that is 0.27 eV wider."]}, "run_times": {"this_property": ["Our DFT code, r²SCAN+U single point with density of states (12 atoms, 180 k-points, 2,028-point k-mesh for the density of states, spin-polarised): 1.7 min on 16 vCPUs (Intel Xeon)."]}}